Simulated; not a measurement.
{"formula": "MnPdPt4As", "space_group": "P4/mmm", "property": "optical response and colour of a metal", "method": {"name": "r²SCAN", "program": "dft", "known_error": "In our tests on 21 metals, its reflectance near 633 nm missed the measured one by 4 percentage points in the median, but by 19 to 28 in copper, TiN and AuAl₂, and in an earlier test by 38 in VN."}, "notes": ["The spectrum is that of independent particles, without local fields or spin–orbit coupling. The free electrons' damping isn't calculated, but taken as 0.1 eV. The transitions between bands are smeared by 0.1 eV, and their lifetimes, which would smooth peaks and dips, are left out.", "A reflectance is a flat surface's at normal incidence, and the colour is that of its mirror reflection in daylight. They and ε are means over polarisations. The film is free-standing and has that mean ε, and the sunlight is AM1.5G. The sphere is far smaller than the wavelength, and a value for a range is a mean over photon energy.", "These are the figures of the magnetic order that is given, and can change much with that order. The plasma energy and colour can be far off if the moments are false.", "The lowest plasmon is taken as the first energy at which ε₁ rises through zero with an ε₂ under 2, or under 5 if that zero is sharp. The strongest peak of energy loss can lie far higher. Over 8 eV ε₁ often grazes zero, so the plasmon can be many eV wide, and another zero could have counted. Its energy hasn't been tested against measurement.", "The remaining notes are on the crystal's structure and ground state.", "r²SCAN can give a metal moments that are too large, or that the real one lacks, and can choose the wrong order."], "structure": {"cell": {"a": 3.948, "c": 7.069}, "sites": [["Mn", "1a", 0, 0, 0], ["Pd", "1c", 0.5, 0.5, 0], ["Pt", "4i", 0, 0.5, 0.2777], ["As", "1d", 0.5, 0.5, 0.5]], "relaxed_in": "r²SCAN", "starting_structure": "a calculated one from the Open Quantum Materials Database"}, "values": {"unscreened_plasma_energy_of_free_electrons_eV": 5.19, "least_unscreened_plasma_energy_over_polarisations_eV": 5.14, "polarisation_of_plasmon_and_onset": "none, as they are those of the mean ε", "lowest_plasmon_eV": 21.38, "interband_onset_eV": null, "reflectance_percent": {"450 nm": 60, "550 nm": 61, "633 nm": 63, "650 nm": 63}, "permittivity_at_633_nm": {"ε1": -4.0, "ε2": 31}, "interband_ε2": {"0.5 eV": 28, "0.75 eV": 25, "1 eV": 25, "1.25 eV": 30, "1.5 eV": 38, "2 eV": 30, "3 eV": 15, "5 eV": 7.0}, "plasmonic_quality_−ε1/ε2_at_633_nm": 0.13, "colour_CIELAB": {"L*": 83, "a*": 1, "b*": 2, "C*": 2}, "sunlight_absorbed_by_an_opaque_piece_percent": 38, "daylight_through_a_10_nm_film_percent": 16, "width_of_hyperbolic_range_eV": 0.0, "absorption_of_a_small_sphere_in_water_um2_per_um3": {"400 to 700 nm": 12, "700 to 1350 nm": 3.7}, "mean_interband_ε2_from_800_to_2500_nm": 28}, "ground_state": {"method": "r²SCAN", "program": "dft", "energy_above_hull_meV_per_atom": 17, "magnetic_order": "ferromagnetic"}, "notes_on_the_results": {"notes": ["The free electrons' plasma energy is 5.19 eV (5.1 across c and 5.3 along c). The mean ε₁ first rises through zero at 0.93 eV, but with an ε₂ of 28 that is too damped to count as a plasmon. The lowest zero that is sharp, or has little loss, is the plasmon at 21.38 eV.", "Up to 8 eV, the mean ε₂ of the transitions between bands has a local peak of 39 at 1.6 eV. It is already over 1 at 0.3 eV, the lowest energy that is looked at, so no onset is given. A clear window, in which it stays under 1 just above the plasmon, is looked for only where the plasmon lies under 5 eV.", "The absorption of a small sphere of it in water has no strong, clear peak between 0.5 and 5 eV, but rises to 74 μm² per μm³ by 5 eV. The sphere's plasmon needs ε₁ near −3.5 and a small ε₂.", "From 5.59 eV to 6.38 eV, ε₁ is negative for one polarisation and positive for another, and that is the widest of several such stretches. But to count as hyperbolic it has to be larger in size than ε₂ in both, and no such range is 0.05 eV wide. Within that stretch it comes nearest at 5.88 eV, where ε is −0.92 + 5.3i across c and 0.41 + 6.2i along c."]}, "run_times": {"this_property": ["r²SCAN single point with independent-particle optics (7 atoms, 784 k-points, 196-point k-mesh for the optics, 128 bands, k·p interpolation between the k-points, spin-polarised): 2.2 min on 4 vCPUs (AMD EPYC)."]}}